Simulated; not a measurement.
{"formula": "Li4RhSnO6", "space_group": "C2", "property": "Mössbauer parameters", "of": {"nucleus": "119Sn"}, "method": {"name": "r²SCAN", "program": "dft", "known_error": "In our tests its isomer shifts missed 27 measured ones by 0.12 mm/s on average, and its splittings were typically a quarter off, and too large for tin(II)."}, "notes": ["The parameters are for atoms at rest. Velocities are for the γ ray of 23.87 keV. The splitting has the sign of eQVzz, for the excited level's tabulated quadrupole moment Q of −132 mb (Stone, IAEA, INDC(NDS)-0833, 2021).", "The hyperfine field rests on the calculated magnetic order, leaves out its orbital and dipolar parts, and isn't given as a value. At Sb in Pd₂MnSb it was 15% too large (Phys. Rev. C 13, OSTI 7362589).", "The isomer shift is against CaSnO₃ or SnO₂, from the density at the nucleus by a straight line that is fitted to the measured shifts of 27 sites. How well it ranks similar crystals hasn't been tested.", "Spin–orbit coupling is left out, which can move the gradients at and beside Sn. In our tests it moved some heavy elements' by next to nothing, and Bi's in Bi₂Se₃ by over half.", "The gradients are those of the magnetic state, whose order, uneven filling of the orbitals or slight distortion can give a site a gradient or an asymmetry that the structure's symmetry forbids.", "The remaining notes are on the crystal's structure and ground state.", "The magnetic orders were compared without spin–orbit coupling, which is strong on Rh, and can change which is lowest.", "r²SCAN can choose the wrong magnetic order, or give one to a crystal that really has none."], "caution": "The crystal's structure or ground state is in some doubt; see the notes after the results.", "values": {"sites": {"Sn": {"isomer_shift_mm_per_s": 0.34, "quadrupole_splitting_mm_per_s": -0.34, "Vzz_1e21_V_per_m2": 4.12, "asymmetry": 0.08, "Vzz_axis": "at 71° to its shortest bond (to O)", "contact_hyperfine_field_T": null}}}, "structure": {"cell": {"a": 5.222, "b": 9.022, "c": 5.132, "beta": 109.36}, "sites": [["Li", "2a", 0, 0, 0], ["Li", "2a", 0, 0.3035, 0], ["Li", "2a", 0, 0.6204, 0], ["Li", "2b", 0, 0.4769, 0.5], ["Rh", "2b", 0, 0.1422, 0.5], ["Sn", "2b", 0, 0.8056, 0.5], ["O", "4c", 0.2265, 0.9766, 0.7336], ["O", "4c", 0.247, 0.1462, 0.2627], ["O", "4c", 0.241, 0.2922, 0.7324]], "relaxed_in": "r²SCAN", "starting_structure": "a calculated one from the Open Quantum Materials Database"}, "ground_state": {"method": "r²SCAN", "program": "dft", "energy_above_hull_meV_per_atom": 12, "magnetic_order": "antiferromagnetic"}, "notes_on_the_results": {"notes": ["At Sn the calculation gives a contact hyperfine field of size 2.8 T.", "By Löwdin's projections, Sn's valence shell holds 0.86 s and 1.55 p electrons, of which the p orbital along the axis of Vzz holds 0.51 electrons, and the two across it 0.52 each on average. These counts move charge from anions to cations, so they compare only between sites with like neighbours, and to about 0.03 electron. In our tests an imbalance of under 0.2 electron followed the gradient poorly. In a few test crystals an s electron was worth about +3.6 mm/s of shift, and a p electron −0.4.", "The remaining notes are on the crystal's structure and ground state.", "Without a U, the gap in r²SCAN of a compound with moments on an open d shell can be several times too narrow."]}, "run_times": {"this_property": ["r²SCAN single point with electric field gradients (24 atoms, 160 k-points, spin-polarised): 41 s on 16 vCPUs (Intel Xeon).", "r²SCAN single point (24 atoms, 160 k-points, spin-polarised): 19 s on 16 vCPUs (AMD EPYC).", "Together these used 16 vCPU-minutes."]}}